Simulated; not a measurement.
{"formula": "Y2MgAu4In", "space_group": "P4/mmm", "property": "optical response and colour of a metal", "method": {"name": "r²SCAN", "program": "dft", "known_error": "In our tests on 21 metals, its reflectance near 633 nm missed the measured one by 4 percentage points in the median, but by 19 to 28 in copper, TiN and AuAl₂, and in an earlier test by 38 in VN."}, "notes": ["The spectrum is that of independent particles, without local fields or spin–orbit coupling. The free electrons' damping isn't calculated, but taken as 0.1 eV. The transitions between bands are smeared by 0.1 eV, and their lifetimes, which would smooth peaks and dips, are left out.", "A reflectance is a flat surface's at normal incidence, and the colour is that of its mirror reflection in daylight. They and ε are means over polarisations. The film is free-standing and has that mean ε, and the sunlight is AM1.5G. The sphere is far smaller than the wavelength, and a value for a range is a mean over photon energy.", "r²SCAN puts the filled d bands of Au too high, so any transitions from them begin too low, in a true metal by some tenths of an eV.", "The lowest plasmon is taken as the first energy at which ε₁ rises through zero with an ε₂ under 2, or under 5 if that zero is sharp. The strongest peak of energy loss can lie far higher. Over 8 eV ε₁ often grazes zero, so the plasmon can be many eV wide, and another zero could have counted. Its energy hasn't been tested against measurement."], "values": {"unscreened_plasma_energy_of_free_electrons_eV": 5.88, "least_unscreened_plasma_energy_over_polarisations_eV": 5.78, "polarisation_of_plasmon_and_onset": "none, as they are those of the mean ε", "lowest_plasmon_eV": 11.75, "interband_onset_eV": null, "reflectance_percent": {"450 nm": 46, "550 nm": 66, "633 nm": 73, "650 nm": 73}, "permittivity_at_633_nm": {"ε1": -13, "ε2": 10}, "interband_ε2": {"0.5 eV": 91, "0.75 eV": 49, "1 eV": 30, "1.25 eV": 22, "1.5 eV": 17, "2 eV": 9.3, "3 eV": 6.9, "5 eV": 6.5}, "plasmonic_quality_−ε1/ε2_at_633_nm": 1.2, "colour_CIELAB": {"L*": 85, "a*": 0, "b*": 19, "C*": 19}, "sunlight_absorbed_by_an_opaque_piece_percent": 29, "daylight_through_a_10_nm_film_percent": 42, "width_of_hyperbolic_range_eV": 0.0, "absorption_of_a_small_sphere_in_water_um2_per_um3": {"400 to 700 nm": 30, "700 to 1350 nm": 3.5}, "mean_interband_ε2_from_800_to_2500_nm": 37}, "structure": {"cell": {"a": 4.893, "c": 6.94}, "sites": [["Y", "1a", 0, 0, 0], ["Y", "1d", 0.5, 0.5, 0.5], ["Mg", "1b", 0, 0, 0.5], ["Au", "4i", 0, 0.5, 0.2595], ["In", "1c", 0.5, 0.5, 0]], "relaxed_in": "r²SCAN", "starting_structure": "a calculated one from the Open Quantum Materials Database"}, "ground_state": {"method": "r²SCAN", "program": "dft", "energy_above_hull_meV_per_atom": 28, "magnetic_order": "none"}, "notes_on_the_results": {"notes": ["The free electrons' plasma energy is 5.88 eV (5.8 across c and 6.1 along c). The mean ε₁ first rises through zero at 3.70 eV, but with an ε₂ of 6.4 that is too damped to count as a plasmon. The lowest zero that is sharp, or has little loss, is the plasmon at 11.75 eV.", "Up to 8 eV, the mean ε₂ of the transitions between bands has a local peak of 8.0 at 4.1 eV. It is already over 1 at 0.3 eV, the lowest energy that is looked at, so no onset is given. A clear window, in which it stays under 1 just above the plasmon, is looked for only where the plasmon lies under 5 eV.", "The absorption of a small sphere of it in water has no strong, clear peak between 0.5 and 5 eV, but rises to 69 μm² per μm³ by 5 eV. The sphere's plasmon needs ε₁ near −3.5 and a small ε₂.", "From 6.96 eV to 7.12 eV, ε₁ is negative for one polarisation and positive for another, and that is the widest of several such stretches. But to count as hyperbolic it has to be larger in size than ε₂ in both, and no such range is 0.05 eV wide. Within that stretch it comes nearest at 7.06 eV, where ε is 0.11 + 4.8i across c and −0.11 + 4.9i along c."]}, "run_times": {"this_property": ["r²SCAN single point with independent-particle optics (8 atoms, 392 k-points, 196-point k-mesh for the optics, 121 bands, k·p interpolation between the k-points): 45 s on 4 vCPUs (AMD EPYC)."]}}